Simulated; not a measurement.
{"formula": "TaC", "space_group": "Fm-3m", "property": "relaxed structure and ground state", "method": {"name": "r²SCAN+D3", "program": "dft", "in_general": "The crystal is relaxed with density functional theory in a plane-wave PAW code, using r²SCAN+D3, with spin. That is r²SCAN, a meta-GGA functional, with the D3(BJ) correction for dispersion forces. DFT starts from a learned potential's guess (PET-MAD or PET-OMat) where that lies near the starting structure, and from the starting structure too where the guess goes far. A few collinear magnetic orders are tried wherever a moment survives, and the relaxation keeps the starting symmetry unless such an order lowers it. All this is at 0 K, for perfectly ordered crystals, without zero-point energy, spin–orbit coupling or a Hubbard U. D3 adds an attraction between pairs of atoms, whose strength goes by their elements and their numbers of neighbours. It is used with Becke–Johnson damping and without its three-body term. D4 has one, but its pair terms differ too, since they depend on charges and have other fitted numbers. In the binding between layers, chains or molecules, that difference outweighed the triples in about half of 38 crystals that we compared. For some elements the pairs' strength can change abruptly with the number of neighbours, which put steps of up to 75 meV per atom in the energies of their measured crystals as we scaled the cells. Such steps turned up with Cr, Mn, Fe, Co, Ni, Ge, Mo, Tc, Ru, Pd, In, Sn, W, Re, Tl and Pb, though seldom with some of them."}, "structure": {"cell": {"a": 4.448}, "sites": [["Ta", "4a", 0, 0, 0], ["C", "4b", 0.5, 0.5, 0.5]], "relaxed_in": "r²SCAN+D3", "starting_structure": "a measured one from the Crystallography Open Database", "before_relaxation": {"space_group": "Fm-3m", "cell": {"a": 4.454}, "sites": [["Ta", "4a", 0, 0, 0], ["C", "4b", 0.5, 0.5, 0.5]]}}, "values": {"volume_Å3_per_atom": 11.0, "density_g_per_cm3": 14.56, "formation_energy_eV_per_atom": -0.711, "band_gap_eV": 0.0, "magnetic_order": "none"}, "measured": ["Measured at an unlisted temperature: a = 4.454 Å (Wyckoff, Crystal Structures, volume 1, 1963; COD 9008731). The relaxed volume is 0.4% smaller."], "notes_on_the_results": {"notes": ["Relaxed TaC: space group Fm-3m, 2 atoms in the primitive cell, 11.00 Å³ per atom, 14.56 g/cm³", "Neighbours: Ta has 6 C at 2.22 Å and 12 Ta at 3.15 Å [TaC₆ octahedron]. C has 6 Ta at 2.22 Å.", "Formation energy: −0.711 eV per atom, from bcc Ta (space group Im-3m) and graphite (space group P6_3/mmc).", "Magnetism: no moments. No lower state came from starting with parallel spins.", "Band gap (r²SCAN+D3): none, so it is a metal. The density of states at the Fermi level, averaged over about 0.1 eV, is 0.30 per eV per atom."]}, "run_times": {"this_calculation": ["r²SCAN+D3 single point, 4 runs (2 atoms): from 1 s (13×13×13 k-mesh, light settings) to 3 s (13×13×13 k-mesh, spin-polarised, light settings) on 4 vCPUs (AMD EPYC), summing to 8 s.", "r²SCAN+D3 relaxation, 2 runs (2 atoms): 5 s (16×16×16 k-mesh, 5 steps) and 7 s (21×21×21 k-mesh, 4 steps) on 4 vCPUs (AMD EPYC).", "r²SCAN+D3 single point with band energies (2 atoms, 2,000 k-points, bands at 298 k-points): 2 s on 4 vCPUs (AMD EPYC).", "s-dftd3, D3 dispersion energies at several volumes (2 atoms): 1 s on 4 vCPUs (AMD EPYC).", "Together these used 92 vCPU-seconds."]}}